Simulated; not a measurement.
{"formula": "LaAuAsO", "space_group": "P4/nmm", "property": "optical response and colour of a metal", "method": {"name": "r²SCAN", "program": "dft", "known_error": "In our tests on 21 metals, its reflectance near 633 nm missed the measured one by 4 percentage points in the median, but by 19 to 28 in copper, TiN and AuAl₂, and in an earlier test by 38 in VN."}, "notes": ["The spectrum is that of independent particles, without local fields or spin–orbit coupling. The free electrons' damping isn't calculated, but taken as 0.1 eV. The transitions between bands are smeared by 0.1 eV, and their lifetimes, which would smooth peaks and dips, are left out.", "A reflectance is a flat surface's at normal incidence, and the colour is that of its mirror reflection in daylight. They and ε are means over polarisations. The film is free-standing and has that mean ε, and the sunlight is AM1.5G. The sphere is far smaller than the wavelength, and a value for a range is a mean over photon energy.", "r²SCAN puts the filled d bands of Au too high, so any transitions from them begin too low, in a true metal by some tenths of an eV. r²SCAN misplaces the f levels of La, so the transitions from or to them are unreliable.", "The lowest plasmon is taken as the first energy at which ε₁ rises through zero with an ε₂ under 2, or under 5 if that zero is sharp. The strongest peak of energy loss can lie far higher."], "structure": {"origin_choice": 2, "cell": {"a": 4.212, "c": 8.802}, "sites": [["La", "2c", 0.25, 0.25, 0.3682], ["Au", "2a", 0.75, 0.25, 0], ["As", "2c", 0.25, 0.25, 0.8195], ["O", "2b", 0.75, 0.25, 0.5]], "relaxed_in": "r²SCAN", "starting_structure": "a calculated one from the Open Quantum Materials Database"}, "values": {"unscreened_plasma_energy_of_free_electrons_eV": 2.75, "least_unscreened_plasma_energy_over_polarisations_eV": 1.78, "polarisation_of_plasmon_and_onset": "across c", "lowest_plasmon_eV": 1.49, "interband_onset_eV": null, "width_of_clear_window_above_plasmon_eV": 0.91, "reflectance_percent": {"450 nm": 40, "550 nm": 28, "633 nm": 20, "650 nm": 19}, "permittivity_at_633_nm": {"ε1": 7.1, "ε2": 0.75}, "interband_ε2": {"0.5 eV": 26, "0.75 eV": 21, "1 eV": 4.6, "1.25 eV": 1.8, "1.5 eV": 1.4, "2 eV": 0.62, "3 eV": 14, "5 eV": 5.9}, "colour_CIELAB": {"L*": 59, "a*": -4, "b*": -16, "C*": 16}, "sunlight_absorbed_by_an_opaque_piece_percent": 62, "daylight_through_a_10_nm_film_percent": 71, "width_of_hyperbolic_range_eV": 0.41, "absorption_of_a_small_sphere_in_water_um2_per_um3": {"400 to 700 nm": 4.2, "700 to 1350 nm": 14}, "mean_interband_ε2_from_800_to_2500_nm": 9.8}, "ground_state": {"method": "r²SCAN", "program": "dft", "energy_above_hull_meV_per_atom": 89, "magnetic_order": "none"}, "notes_on_the_results": {"notes": ["The free electrons' plasma energy is 2.75 eV (3.1 across c and 1.8 along c). The plasmon is given for light polarised across c, where the crystal conducts best. With the transitions between bands, the lowest plasmon lies at 1.49 eV, where that polarisation's ε₁ rises through zero and ε₂, with the free electrons' part, is 1.1. By axis, the lowest plasmons are: 1.49 eV across c and none under 8 eV (a zero at 0.61 eV is too damped) along c.", "Up to 8 eV, the mean ε₂ of the transitions between bands has local peaks of 13 at 3.1 eV and 6.8 at 6.1 eV. For light polarised across c, the ε₂ of the transitions between bands is already over 1 at 0.3 eV, the lowest energy that is looked at, so no onset is given. But it falls under 1 higher up. Counting only energies below 5 eV, it stays there longest from 1.33 eV, and that stretch ends at 2.40 eV. It stays under 1 from the plasmon up to 2.40 eV, which is a clear window of 0.91 eV.", "At 633 nm, by axis, ε is 5.7 + 0.25i across c and 9.9 + 1.8i along c. Depending on the polarisation, it reflects 17% across c and 27% along c, a contrast of 10 points.", "Between 0.5 and 5 eV, a small sphere of it in water absorbs with its most prominent peak at 1.32 eV, where its cross-section for each volume is 66 μm² per μm³ and ε is −3.3 + 1.4i for the polarisation that absorbs most. The sphere's plasmon needs ε₁ near −3.5 and a small ε₂.", "From 1.01 eV to 1.42 eV the crystal is hyperbolic: ε₁ is negative for one polarisation and positive for another, and in both larger in size than ε₂. The loss matters least at 1.32 eV, where ε is −3.3 + 1.4i across c and 6.8 + 3.0i along c. Its lower end is set by the positive ε₁, and just beyond it ε is 4.2 + 4.3i along c. Its upper end is set by the negative ε₁, and just beyond it ε is −1.0 + 1.2i across c."]}, "run_times": {"this_property": ["r²SCAN single point with independent-particle optics (8 atoms, 384 k-points, 192-point k-mesh for the optics, 122 bands, k·p interpolation between the k-points): 54 s on 4 vCPUs (AMD EPYC)."]}}